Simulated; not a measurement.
{"formula": "Sr2Cu3AgSn4", "space_group": "P-4m2", "property": "orbital make-up of the electronic states", "method": {"name": "r²SCAN, with Löwdin's projections of the states", "program": "our DFT code", "known_error": "In our tests on 61 crystals, our DFT code and VASP agreed within 0.05 eV on a centre and 1 point on a share nine times in ten, but another choice of orbitals often changes a share by 10 to 60% of itself, and typically moves a centre by 0.1 eV, or by 0.3 for an early metal's d and 0.7 for a metal's p."}, "notes": ["Our DFT code projects the states on free atoms' orbitals, made orthogonal by Löwdin's method, and our own script averages over energy, so counts and shares are approximate.", "A shell's centre is the mean energy of the middle 80% of its filled states, over all its element's atoms, and its marks are the means around their 10% and 90% points. Its count includes its share of the bonds, so a formally empty shell has one too.", "Energies are from the Fermi level, and states are counted down to −12 eV, or −17 for Sn 5s and Sn 5p. A shell may have gaps between its marks, so its centre is a mean and needn't be a level. Weight in a distant band can pull a mark far out, and the centre too.", "Densities of states are of both spins, and are converged to about 5%, except beside narrow peaks and in dips. Those at the Fermi level are averaged over about 0.1 eV, so beside a steep edge they take in its tail.", "The rest of the states lies in shells that aren't named, such as most elements' outer s, or in no orbital, as between the atoms. Most metals' empty p shells aren't projected on, so their neighbours' counts and shares take in part of that weight.", "The empty d shell of Sr is projected on for the shares, and not for the counts.", "The d shell of Sr is wide enough to take in part of the neighbours' states, so its weight at the Fermi level can be too high.", "These states are calculated without spin–orbit coupling, which would split Sn 5p."], "values": {"filled_shells": {"Cu 3d": {"electrons_per_atom": 9.8, "centre_eV": -3.12, "lower_mark_eV": -3.8, "upper_mark_eV": -2.3}, "Ag 4d": {"electrons_per_atom": 9.8, "centre_eV": -5.27, "lower_mark_eV": -5.8, "upper_mark_eV": -4.2}, "Sn 5s": {"electrons_per_atom": 1.6, "centre_eV": -7.34, "lower_mark_eV": -9.4, "upper_mark_eV": -2.3}, "Sn 5p": {"electrons_per_atom": 3.3, "centre_eV": -2.55, "lower_mark_eV": -5.7, "upper_mark_eV": -0.5}}, "states_at_the_fermi_level_per_eV_per_atom": 0.38, "mean_states_per_eV_per_atom_in_ranges_from_the_fermi_level": {"−1.5 to 0 eV": 0.48, "−0.3 to 0 eV": 0.41, "0 to 0.3 eV": 0.38, "0 to 1.5 eV": 0.3}, "shares_at_the_fermi_level_percent": {"Sn 5p": 54, "Sr 4d": 19, "Cu 3d": 9, "Sn 5s": 7, "Ag 4d": 2, "the rest": 9}, "states_at_the_fermi_level_per_eV_per_atom_of_its_element": {"Sr 4d": 0.35, "Cu 3d": 0.12, "Ag 4d": 0.082, "Sn 5s": 0.065, "Sn 5p": 0.51}}, "structure": {"cell": {"a": 4.573, "c": 10.933}, "sites": [["Sr", "2g", 0, 0.5, 0.2452], ["Cu", "1a", 0, 0, 0], ["Cu", "2g", 0, 0.5, 0.6293], ["Ag", "1b", 0.5, 0.5, 0], ["Sn", "1c", 0.5, 0.5, 0.5], ["Sn", "1d", 0, 0, 0.5], ["Sn", "2g", 0, 0.5, 0.8661]], "relaxed_in": "r²SCAN", "starting_structure": "a calculated one from the Alexandria database"}, "ground_state": {"method": "r²SCAN", "program": "our DFT code", "energy_above_hull_meV_per_atom": 28, "magnetic_order": "none"}, "notes_on_the_results": {"notes": ["Within 1.5 eV of the Fermi level the density of states, per eV and atom and averaged over about 0.1 eV, is highest (0.58) at −1.00 eV. Within 1.5 eV of the Fermi level it is lowest (0.18) at +1.05 eV."]}, "run_times": {"this_property": ["Our DFT code, r²SCAN single point with density of states, 2 runs (10 atoms, 256 k-points, 1,176-point k-mesh for the density of states): 38 to 41 s each on 16 vCPUs (AMD EPYC).", "Of these, the runs added for the analysis of the shells (methods run: r²SCAN) used 10 vCPU-minutes.", "Of these, the runs added for the analysis of the Fermi level (methods run: r²SCAN) used 11 vCPU-minutes.", "A calculation may also rest on runs that weren't added for it."]}}